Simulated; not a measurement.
{"formula": "C14H14CoN2O8", "space_group": "P-1", "property": "one free layer's structure and bands, and the energy to peel it off the crystal", "method": {"name": "r²SCAN+rVV10, with HSE06 for the gap that is marked so", "program": "dft", "known_error": "Layers with moments or a Hubbard U are all but untested against measurement, and in our tests of r²SCAN+rVV10 on others its exfoliation energies lay within the wide scatter of measurements for three crystals and 35% under the one measurement for a fourth, the gaps of 11 monolayers were on average a fifth narrower than tunnelling spectra give on a substrate (which itself narrows them), and the ionisation energies of three dichalcogenides were within 0.15 eV of the usual values on a substrate, so that with the narrow gaps their affinities came out 0.4 to 0.6 eV too large, while wide-gap BN's ionisation energy was 1.5 eV too small. Those tests were all without HSE06."}, "notes": ["Energies are for each Å² that the layer has in the crystal.", "The layers touch through hydrogen atoms and may be held by hydrogen bonds, which hold none of the crystals in our tests.", "The gap is called direct or indirect in the zone of the layer's magnetic cell.", "Here k is in the reciprocal vectors of the layer's cell.", "The layer's values leave out spin–orbit coupling.", "The free layer keeps the order of spins that it has within the crystal, and no other was tried.", "The shortest contact between the crystal's layers is H–O.", "The layer was relaxed with about 14 Å of vacuum between its images, keeping its symmetry, and wasn't tested for distortions or unstable vibrations. Its cell is converged to about 0.3% by its stress, with any steps made between relaxations in fixed cells.", "The space group and the ground state are the bulk crystal's, as are the sizes of the errors in the later notes, though their warnings about the method hold for the layer too.", "The remaining notes are on the crystal's structure and ground state.", "Without a U, the gap in r²SCAN+rVV10 of a compound with moments on an open d shell can be several times too narrow.", "r²SCAN+rVV10 can choose the wrong magnetic order, or give one to a crystal that really has none."], "caution": "Some of these results are doubtful; see the notes after them.", "structure": {"free_layer": {"layer_group_in_its_standard_setting": "p-1", "cell": {"a": 6.79, "b": 19.006, "gamma": 85.22}, "columns": ["element", "x", "y", "height_Å", "moment_within_its_sphere_μB"], "atoms": [["N", 0.3542, 0.0785, -0.505, -0.01], ["N", 0.3542, 0.5785, -0.505, 0.01], ["N", 0.6458, 0.4215, 0.505, 0.01], ["N", 0.6458, 0.9215, 0.505, -0.01], ["H", 0.3831, 0.0939, -2.523, 0.0], ["H", 0.3831, 0.5939, -2.523, 0.0], ["H", 0.0099, 0.4982, -2.522, 0.0], ["H", 0.0099, 0.9982, -2.522, 0.0], ["H", 0.498, 0.2133, -2.269, 0.0], ["H", 0.498, 0.7133, -2.269, 0.0], ["H", 0.5493, 0.3145, -1.992, 0.0], ["H", 0.5493, 0.8145, -1.992, 0.0], ["H", 0.9093, 0.0707, -1.975, 0.0], ["H", 0.9093, 0.5707, -1.975, 0.0], ["H", 0.6595, 0.4335, -1.53, 0.0], ["H", 0.6595, 0.9335, -1.53, 0.0], ["H", 0.0317, 0.2759, -1.428, 0.0], ["H", 0.0317, 0.7759, -1.428, 0.0], ["H", 0.9683, 0.2241, 1.428, 0.0], ["H", 0.9683, 0.7241, 1.428, 0.0], ["H", 0.3405, 0.0665, 1.53, 0.0], ["H", 0.3405, 0.5665, 1.53, 0.0], ["H", 0.0907, 0.4293, 1.975, 0.0], ["H", 0.0907, 0.9293, 1.975, 0.0], ["H", 0.4507, 0.1855, 1.992, 0.0], ["H", 0.4507, 0.6855, 1.992, 0.0], ["H", 0.502, 0.2867, 2.269, 0.0], ["H", 0.502, 0.7867, 2.269, 0.0], ["H", 0.9901, 0.0018, 2.522, 0.0], ["H", 0.9901, 0.5018, 2.522, 0.0], ["H", 0.6169, 0.4061, 2.523, 0.0], ["H", 0.6169, 0.9061, 2.523, 0.0], ["Co", 0.0, 0.0, 0.0, 2.52], ["Co", 0.0, 0.5, 0.0, -2.52], ["C", 0.402, 0.1182, -1.562, 0.01], ["C", 0.402, 0.6181, -1.562, -0.01], ["C", 0.4631, 0.1844, -1.383, 0.0], ["C", 0.4631, 0.6844, -1.383, 0.0], ["C", 0.5611, 0.3313, -0.965, 0.01], ["C", 0.5611, 0.8313, -0.965, -0.01], ["C", 0.6213, 0.3975, -0.754, -0.01], ["C", 0.6213, 0.8975, -0.754, 0.01], ["C", 0.0232, 0.2781, -0.346, 0.0], ["C", 0.0232, 0.7781, -0.346, 0.0], ["C", 0.9459, 0.1532, -0.294, 0.0], ["C", 0.9459, 0.6532, -0.294, 0.0], ["C", 0.4764, 0.2135, -0.102, 0.01], ["C", 0.4764, 0.7135, -0.102, -0.01], ["C", 0.5236, 0.2865, 0.102, -0.01], ["C", 0.5236, 0.7865, 0.102, 0.01], ["C", 0.0541, 0.3468, 0.294, 0.0], ["C", 0.0541, 0.8468, 0.294, 0.0], ["C", 0.9768, 0.2219, 0.346, 0.0], ["C", 0.9768, 0.7219, 0.346, 0.0], ["C", 0.3787, 0.1025, 0.754, 0.01], ["C", 0.3787, 0.6025, 0.754, -0.01], ["C", 0.4389, 0.1687, 0.965, -0.01], ["C", 0.4389, 0.6687, 0.965, 0.01], ["C", 0.5369, 0.3156, 1.383, 0.0], ["C", 0.5369, 0.8156, 1.383, 0.0], ["C", 0.598, 0.3819, 1.562, -0.01], ["C", 0.598, 0.8819, 1.562, 0.01], ["O", 0.8978, 0.0179, -2.017, 0.02], ["O", 0.8978, 0.5179, -2.017, -0.02], ["O", 0.9328, 0.1492, -1.544, 0.0], ["O", 0.9328, 0.6492, -1.544, 0.0], ["O", 0.2817, 0.0177, -0.715, 0.02], ["O", 0.2817, 0.5177, -0.715, -0.02], ["O", 0.0597, 0.3984, -0.517, -0.03], ["O", 0.0597, 0.8984, -0.517, 0.03], ["O", 0.9403, 0.1016, 0.517, 0.03], ["O", 0.9403, 0.6016, 0.517, -0.03], ["O", 0.7183, 0.4823, 0.715, -0.02], ["O", 0.7183, 0.9823, 0.715, 0.02], ["O", 0.0672, 0.3508, 1.544, 0.0], ["O", 0.0672, 0.8508, 1.544, 0.0], ["O", 0.1022, 0.4821, 2.017, -0.02], ["O", 0.1022, 0.9821, 2.017, 0.02]], "relaxed_in": "r²SCAN+rVV10"}, "bulk_crystal": {"cell": {"a": 5.237, "b": 6.962, "c": 9.707, "alpha": 88.4, "beta": 83.15, "gamma": 75.44}, "sites": [["N", "2i", 0.1347, 0.3206, 0.8308], ["H", "2i", 0.2468, 0.5357, 0.0933], ["H", "2i", 0.2788, 0.0094, 0.4349], ["H", "2i", 0.3565, 0.3908, 0.3224], ["H", "2i", 0.3803, 0.8152, 0.8454], ["H", "2i", 0.446, 0.3125, 0.5113], ["H", "2i", 0.5177, 0.1861, 0.7498], ["H", "2i", 0.4761, 0.197, 0.0152], ["Co", "1a", 0, 0, 0], ["C", "2i", 0.0316, 0.4681, 0.5699], ["C", "2i", 0.0552, 0.9374, 0.691], ["C", "2i", 0.0677, 0.0183, 0.4405], ["C", "2i", 0.1058, 0.5592, 0.1856], ["C", "2i", 0.1599, 0.4845, 0.3143], ["C", "2i", 0.2843, 0.3548, 0.5942], ["C", "2i", 0.3318, 0.2823, 0.7244], ["O", "2i", 0.1033, 0.0117, 0.1988], ["O", "2i", 0.1749, 0.2317, 0.9515], ["O", "2i", 0.3009, 0.8609, 0.6857], ["O", "2i", 0.3609, 0.7941, 0.9475]], "relaxed_in": "r²SCAN+rVV10", "starting_structure": "a measured one from the Crystallography Open Database"}}, "values": {"exfoliation_energy_meV_per_Å2": 27.4, "exfoliation_energy_meV_per_atom": 47, "layer_band_gap_eV": 1.01, "layer_gap_is_direct": null, "layer_least_direct_gap_eV": 1.01, "layer_least_direct_gap_at": "k = (0.5, 0.5)", "layer_band_gap_hse06_eV": 2.62, "layer_ionisation_energy_eV": 4.07, "layer_electron_affinity_eV": 3.06, "layer_magnetic_order": "antiferromagnetic", "layer_thickness_between_outermost_nuclei_Å": 5.05, "layer_strain_when_freed_percent": {"least": -7.7, "greatest": 3.2}, "layer_spacing_in_the_crystal_Å": 5.03, "shortest_contact_between_layers_Å": 1.72}, "ground_state": {"method": "r²SCAN+rVV10", "program": "dft", "energy_above_hull_meV_per_atom": 268, "magnetic_order": "antiferromagnetic"}, "notes_on_the_results": {"notes": ["The layer changes its shape when it's freed, with atoms moving by up to 0.8 Å.", "The layer's gap comes out indirect, with its valence top at Γ and its conduction bottom at k = (0.5, 0.5), but by under 0.1 eV, too little for the method to settle.", "In HSE06, by the DFT code, at the same positions and without spin–orbit coupling, the layer's gap is 2.62 eV. The crystal's gap in HSE06 is 2.54 eV.", "The cell given is the layer's magnetic one, with 2 times the area of its chemical cell."]}, "run_times": {"this_property": ["r²SCAN+rVV10 single point, 17 runs (78 atoms, spin-polarised): from 44 s (8 k-points, cell with vacuum) to 2.2 min (80 k-points) on 16 vCPUs (AMD EPYC), summing to 22 min.", "r²SCAN+rVV10 relaxation in a fixed cell, 14 runs (78 atoms, spin-polarised): from 80 s (10 k-points, cell with vacuum, 8 steps) to 5.0 min (80 k-points, 11 steps) on 16 vCPUs, summing to 36 min.", "r²SCAN+rVV10 single point with band energies, 2 runs (78 atoms, 8 k-points, spin-polarised, cell with vacuum): 1.8 min (bands at 28 k-points) and 1.9 min (bands at 32 k-points) on 16 vCPUs (AMD EPYC).", "HSE06 single point with band energies, 2 runs (78 atoms, bands at 2 k-points, spin-polarised): 2.4 min (12 k-points) and 2.6 min (3 k-points, cell with vacuum) on 32 vCPUs (AMD EPYC).", "Together these used 19 vCPU-hours."]}}